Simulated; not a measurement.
{"formula": "C17H15N3", "space_group": "P-1", "property": "Bader charges", "method": {"name": "r²SCAN+rVV10, with Bader's analysis of the density", "program": "our DFT code", "known_error": "In our tests on over 100 crystals, our DFT code's and VASP's mean charges of an element differed by 0.01 e in the median, and by about 0.3 e at most, in perchlorates, where our DFT code's match a calculation with all the electrons."}, "notes": ["Sites are numbered by element in the order of the structure's list, and are given only where an element's atoms differ by 0.05 e or more.", "A Bader charge is not an oxidation state: in a salt it's usually smaller, and in an alloy it also counts how the atoms share the space.", "Our own script averages the atoms' charges, and gives any maximum of the density on a bond between two like atoms of a non-metal or metalloid to those atoms.", "The remaining notes are on the crystal's structure and ground state.", "In a crystal of molecules, the gap in r²SCAN+rVV10 was typically 35 to 45% narrower than by G₀W₀ in our tests."], "values": {"mean_charges_e": {"C": 0.2, "H": 0.03, "N": -1.29}, "charges_of_unlike_sites_e": {"C1": 0.31, "C2": 0.04, "C3": -0.04, "C4": -0.02, "C5": 0.41, "C6": 0.0, "C7": 0.01, "C8": 0.46, "C9": 0.03, "C10": 0.99, "C11": -0.02, "C12": 0.11, "C13": 0.02, "C14": 0.03, "C15": 0.03, "C16": 0.03, "C17": 0.94, "H1": 0.05, "H2": 0.01, "H3": 0.0, "H4": 0.12, "H5": 0.04, "H6": 0.05, "H7": 0.0, "H8": 0.05, "H9": 0.0, "H10": 0.03, "H11": 0.09, "H12": 0.07, "H13": 0.0, "H14": 0.0, "H15": 0.0, "N1": -1.33, "N2": -1.25, "N3": -1.29}, "mean_basin_volumes_Å3": {"C": 9.3, "H": 6.6, "N": 16.7}}, "structure": {"cell": {"a": 8.016, "b": 9.145, "c": 9.998, "alpha": 109.28, "beta": 103.14, "gamma": 106.73}, "sites": [["C", "2i", 0.006, 0.2693, 0.0136], ["C", "2i", 0.0601, 0.3947, 0.6929], ["C", "2i", 0.0823, 0.046, 0.7969], ["C", "2i", 0.0901, 1.003, 0.1839], ["C", "2i", 0.1144, 0.5496, 0.8124], ["C", "2i", 0.1205, 0.7282, 0.3575], ["C", "2i", 0.1299, 0.8936, 0.0746], ["C", "2i", 0.183, 0.3173, 0.9987], ["C", "2i", 0.1965, 0.358, 0.6189], ["C", "2i", 0.1972, 0.535, 0.1749], ["C", "2i", 0.2214, 0.2042, 0.8892], ["C", "2i", 0.2471, 0.6962, 0.2909], ["C", "2i", 0.2592, 0.4722, 0.5408], ["C", "2i", 0.3102, 0.6747, 0.8758], ["C", "2i", 0.3545, 0.7559, 0.7687], ["C", "2i", 0.409, 0.648, 0.6479], ["C", "2i", 0.4238, 0.8211, 0.3276], ["H", "2i", 0.1088, 0.9588, 0.709], ["H", "2i", 0.1312, 0.2263, 0.5357], ["H", "2i", 0.1375, 0.4826, 0.4746], ["H", "2i", 0.1617, 0.8516, 0.4476], ["H", "2i", 0.1946, 0.1296, 0.2548], ["H", "2i", 0.2611, 0.9378, 0.0593], ["H", "2i", 0.2355, 0.7792, 0.7158], ["H", "2i", 0.32, 0.3685, 0.7022], ["H", "2i", 0.3156, 0.41, 0.4595], ["H", "2i", 0.3414, 0.7681, 0.9886], ["H", "2i", 0.3546, 0.2425, 0.8748], ["H", "2i", 0.4005, 0.6071, 0.8904], ["H", "2i", 0.4501, 0.716, 0.581], ["H", "2i", 0.4692, 0.8797, 0.8351], ["H", "2i", 0.4675, 0.3668, 0.2938], ["N", "2i", 0.0151, 0.4136, 0.1283], ["N", "2i", 0.2981, 0.4805, 0.0993], ["N", "2i", 0.4327, 0.0784, 0.6476]], "relaxed_in": "r²SCAN+rVV10", "starting_structure": "a measured one from the Crystallography Open Database"}, "ground_state": {"method": "r²SCAN+rVV10", "program": "our DFT code", "energy_above_hull_meV_per_atom": 178, "magnetic_order": "none"}, "run_times": {"this_property": ["Our DFT code, r²SCAN+rVV10 single point with Bader charges (70 atoms, 80 k-points): 41 s on 16 vCPUs (AMD EPYC)."]}}